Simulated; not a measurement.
{"formula": "Ba2CuF6", "space_group": "Cmce", "property": "effective masses", "method": {"name": "r²SCAN without spin–orbit coupling or phonons, as the bare bands' conductivity masses, averaged over each edge's carriers at 300 K", "program": "The DFT code and BoltzTraP2 26.3.1"}, "notes": ["A carrier's mass is the harmonic mean over directions.", "The distance to the next band is the least at one k-point, among the states within 0.1 eV of the edge.", "A density-of-states mass is that of one band with both spins which would hold as many carriers.", "The moments are held in their order, which a real crystal may have lost at 300 K. Another order, even of nearly the same energy, can halve or double a heavy mass.", "Values are capped at 50 mₑ. A heavier mass is only rough, and the interpolation's noise can make it far too light.", "Coordinates of k are in the reciprocal axes of the conventional cell.", "The remaining notes are on the crystal's structure and ground state.", "r²SCAN can choose the wrong magnetic order, or give one to a crystal that really has none."], "caution": "Some of these results are doubtful; see the notes after them.", "values": {"electron_mass_mₑ": 13, "electron_masses_by_direction_mₑ": {"along c": 8.1, "along b": 9.3, "along a": "over 50"}, "electron_density_of_states_mass_mₑ": 13, "effective_density_of_conduction_states_at_300_K_per_cm3": 1.2e+21, "conduction_bottom_at": "near k = (1, 0, 0.3)", "distance_to_the_next_conduction_band_of_its_spin_eV": 0.0, "distance_to_the_conduction_bottom_of_the_other_spin_eV": 3.44, "hole_mass_mₑ": 8.0, "hole_masses_by_direction_mₑ": {"along c": 5.2, "along b": 5.5, "along a": "over 50"}, "hole_density_of_states_mass_mₑ": 8.7, "effective_density_of_valence_states_at_300_K_per_cm3": 6.5e+20, "valence_top_at": "Γ", "distance_to_the_next_valence_band_of_its_spin_eV": 0.27, "distance_to_the_valence_top_of_the_other_spin_eV": 0.38}, "structure": {"cell": {"a": 15.785, "b": 5.831, "c": 5.925}, "sites": [["Ba", "8d", 0.35, 0, 0], ["Cu", "4a", 0, 0, 0], ["F", "8d", 0.1188, 0, 0], ["F", "8e", 0.25, 0.248, 0.25], ["F", "8f", 0, 0.2156, 0.6687]], "relaxed_in": "r²SCAN", "starting_structure": "a calculated one from the Alexandria database"}, "ground_state": {"method": "r²SCAN", "program": "dft", "energy_above_hull_meV_per_atom": 0, "magnetic_order": "ferromagnetic", "kind_of_order_is_decided_in_this_method": false}, "notes_on_the_results": {"notes": ["Electrons, whose edge lies at a point near k = (1, 0, 0.3): 8.06 mₑ along c, 9.28 along b and 400 along a, with a harmonic mean of 12.8. Their density-of-states mass, that of one band with both spins which would hold as many carriers as all their valleys do, is 13.0 mₑ. At the edge's own wavevector, the next band of its spin lies 0.14 eV higher. Among the states within 0.1 eV of the edge, that vertical distance falls to zero. The other spin's edge lies about 3.44 eV higher.", "Holes, whose edge lies at Γ: 5.22 mₑ along c, 5.49 along b and 620 along a, with a harmonic mean of 7.99. Their density-of-states mass, that of one band with both spins which would hold as many carriers as all their valleys do, is 8.73 mₑ. At the edge's own wavevector, the next band of its spin lies 0.62 eV lower. Among the states within 0.1 eV of the edge, that vertical distance falls to about 0.27 eV. The other spin's edge lies about 0.38 eV lower.", "HSE06 puts the conduction bottom at zone-boundary point k = (1, 0, 0), so the electrons' masses may differ from these.", "HSE06 puts the valence top at zone-boundary point k = (1, 0, 0), so the holes' masses may differ from these.", "The gap of these bands, 1.65 eV, is well under HSE06's, 4.75, but HSE06 can overstate the gaps of such compounds, so either may be the nearer.", "The remaining notes are on the crystal's structure and ground state.", "The magnetic order is undecided, since the lowest states are too close to rank with confidence.", "Without a U, the gap in r²SCAN of a compound with moments on an open d shell can be several times too narrow."], "on_the_method": {"known_error": "We have no test on magnets or on bands as narrow as its electrons' and holes', whose masses depend strongly on the functional, and whose real carriers often hop as small polarons."}}, "run_times": {"this_property": ["r²SCAN single point with band energies, 7 runs (18 atoms, 160 k-points, spin-polarised): from 15 s (bands at 21 k-points) to 43 s (bands at 320 k-points) on 16 vCPUs (AMD EPYC), summing to 3.0 min.", "BoltzTraP2, band interpolation and Boltzmann transport (18 atoms, 5 bands, 438 irreducible k-points): 18 s on 4 vCPUs (AMD EPYC).", "Together these used 49 vCPU-minutes."]}}